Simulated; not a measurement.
{"step": "CH3O* → CH3* + O*", "face": "NiAl(100)", "about": "Part of a network of reactions for the thermal atomic layer deposition of NiAl on itself. The slab was cut from the crystal at rev-vdW-DF2's lattice (a = 2.881 Å), and is 8.6 Å thick, with its lowest 57% of atoms held and Al outermost. In rev-vdW-DF2 its surface energy is 26% above that of the lowest face that was tried, (110), at chemical potentials midway between those of the film's equilibria with its two neighbouring solids. In rev-vdW-DF2's tests of this slab with Cl, CO and an adatom, a finer k-mesh than the energies' moved an energy of adsorption by up to 0.02 eV (1.4%), a wider cell (where the site was the same) by 0.007 eV (0.4%), and more held layers by 0.03 eV (1.9%), where the percentages are of those energies' mean size.", "method": "Plane-wave PAW DFT in our DFT code. rev-vdW-DF2 made the structures and vibrations, from starts that learned potentials proposed, and r²SCAN+rVV10, optB88-vdW and RPBE are single points on those structures. optB88-vdW is close kin to rev-vdW-DF2, so their agreement shows little, and RPBE has no dispersion, so it binds large fragments too weakly. A star marks what is adsorbed. Each fragment is alone in its cell on a clean face, where a film that grows is crowded and rough. Energies are electronic, with no zero-point energy unless they say so. The slab is Al48Ni36, with its lowest 48 atoms held, in a cell of 1.00 nm² by 25 Å, with a dipole correction. Its k-mesh is 2×2 shifted for structures and 3×3 shifted for energies, which are extrapolated from a Gaussian smearing of 0.2 eV. Each energy had a search for lower electronic states. rev-vdW-DF2's also tested for a magnet, and the other methods have spin only where it found one. Wavenumbers are with the slab held still, so by the reduced mass the stretch of a bond to one of its atoms is too low, by up to about half where that atom is much the lighter. Reactants and products are each at their lowest found, and apart, from runs that aren't among those timed here. Atoms count as bonded within 1.22 times the sum of their covalent radii plus 0.1 Å, and hollows of different stacking aren't told apart.", "search": "The learned potential PET-MAD began 18 scans and 40 guesses with the bonds half made, and refined the lowest, which it also tried at 24 other places. Another learned potential climbed from 32 copies of the lowest tops. DFT tried 4 of the lowest paths, and a lower one may exist. Moves between sites and conformers are taken to be faster than the step. One calculator jumped between all these structures, which is the likely cause of any warning on its trajectory's energy.", "known_errors": ["Against 15 barriers of small molecules on Ru, Rh, Ir and NiAl, derived from measurements (three are those of functionals that match molecular beams, one of them RPBE), the mean absolute error was 0.41 eV (46% of the mean size) in rev-vdW-DF2, 0.50 (55%) in r²SCAN+rVV10, 0.35 (39%) in optB88-vdW and 0.16 (18%) in RPBE. On average rev-vdW-DF2 put the 7 from the gas 0.56 eV (77%) too low, the 5 splittings on the surface 0.29 eV (31%) too low and the 3 recombinations 0.28 eV (22%) too high. In rev-vdW-DF2, 29 differences between them of over 0.2 eV (0.87 on average) were 58% off, and 86% had the right sign. So rev-vdW-DF2 missed our pass mark (0.2 eV and 25%, with differences under 50% off and 85% right in sign). RPBE met it. Trends between faces are barely tested. No measured case had a halogen, a precursor or a large ligand, or was on Mo or a silicide.", "A random 162 steps were searched again on PET-MAD alone, about three times as hard and from another seed. In rev-vdW-DF2 its top was over 0.1 eV lower (about 14% of a typical barrier) in 24, and that much higher in 11. Only 10 of the lower ones were converged saddles that lead to the products, and those were at most 0.5 eV lower.", "As a test of the program alone, VASP made r²SCAN+rVV10 single points on the same structures for 1099 steps of smaller fragments without spin. Its barriers differed from our DFT code's by a mean 0.004 eV (0.6% of their mean size), and by at most 0.03."], "outcome": "The top is a saddle that was converged on DFT's forces, with a negative curvature along its mode. DFT relaxations from its two sides gave the structures before and after it. Those could stop at 0.05 eV/Å, so either may be a shelf and no true minimum.", "top_above_the_reactants_eV": {"rev-vdW-DF2": 1.56, "r²SCAN+rVV10": 1.55, "optB88-vdW": 1.48, "RPBE": 1.51, "range": "0.08 eV, 5% of their mean size (0.08 eV without RPBE)"}, "reaction_energy_eV": {"rev-vdW-DF2": -1.23, "r²SCAN+rVV10": -1.27, "optB88-vdW": -1.35, "RPBE": -1.26, "range": "0.12 eV, 9% of their mean size (0.12 eV without RPBE)", "signs": "agree"}, "rates": {"about": "By transition-state theory, at kT/h over the highest in free energy of the top and the two sides, with no tunnelling, diffusion or count of equivalent paths. Where two fragments meet, a constant is per site, and is to be multiplied by both coverages. The adsorbate's atoms vibrate harmonically on a rigid slab, with imaginary modes and those under 50 cm⁻¹ raised to that, which understates the entropy of what is loosely bound.", "°C": [200, 300, 400], "forward": {"rev-vdW-DF2_zero_point_change_to_the_top_eV": -0.14, "rev-vdW-DF2_prefactor_over_the_top_at_300_°C_per_s": "3.6e+13", "log10_rate_constant_per_s": {"rev-vdW-DF2": [-1.7, 1.1, 3.0], "r²SCAN+rVV10": [-1.6, 1.2, 3.1], "optB88-vdW": [-0.8, 1.8, 3.6], "RPBE": [-1.1, 1.5, 3.4], "range": [0.9, 0.7, 0.6], "range_without_RPBE": [0.9, 0.7, 0.6]}}, "backward": {"rev-vdW-DF2_zero_point_change_to_the_top_eV": -0.04, "rev-vdW-DF2_prefactor_over_the_top_at_300_°C_per_s": "1.4e+13", "log10_rate_constant_per_s": {"rev-vdW-DF2": [-16.2, -11.0, -7.4], "r²SCAN+rVV10": [-16.5, -11.3, -7.6], "optB88-vdW": [-16.6, -11.4, -7.7], "RPBE": [-16.0, -10.9, -7.2], "range": [0.6, 0.5, 0.5], "range_without_RPBE": [0.4, 0.4, 0.3]}}}, "in_rev-vdW-DF2": {"apart": {"CH3O*": "O to 2 Al", "CH3*": "C to 1 Al", "O*": "O to 2 Al"}, "along_the_path": {"before": {"eV_against_the_top_on_the_structures_mesh": -1.58, "parting_C1–O5_Å": 1.44, "bonded": "O to 2 Al"}, "top": {"eV_against_the_top_on_the_structures_mesh": 0.0, "parting_C1–O5_Å": 2.21, "bonded": "O to 2 Al"}, "after": {"eV_against_the_top_on_the_structures_mesh": -2.68, "parting_C1–O5_Å": 3.3, "bonded": "C to 1 Al; O to 2 Al"}}, "at_the_top": {"bonds_to_the_slab_Å": {"O5–Al(s)": [1.8, 1.81]}, "own_bonds_Å": {"C1–H2": 1.08, "C1–H3": 1.09, "C1–H4": 1.09}, "bader_charge_e": -1.46, "bader_charges_e": {"C1": -0.05, "H2": 0.06, "H3": 0.03, "H4": 0.02, "O5": -1.53}, "work_function_eV": {"clean": 4.22, "with_it": 4.11}, "moment_of_the_cell_μB": 0.43, "largest_move_of_a_slab_atom_Å": 0.17, "wavenumbers_cm-1": "419i 63 69 115 185 377 473 519 603 870 1360 1371 3019 3171 3197", "structure_Å": "C1 0.00 0.00 2.85; H2 -0.93 -0.02 3.40; H3 0.59 0.92 2.89; H4 0.55 -0.93 2.75; O5 -1.42 0.70 1.31; Al(s) -0.71 1.81 0.08; Al(s) -2.18 -0.41 0.10"}}, "notes": ["The top's structure and vibrations were found without spin. Its single point has spin, which lowers it by 0.03 eV in rev-vdW-DF2."], "run_times": ["a search for a fragment's poses with the learned potential PET-MAD (89 atoms): 149 s on 16 vCPUs (AMD EPYC).", "a search for a step's saddles with the learned potential PET-MAD (89 atoms): 1,326 s on 16 vCPUs (Intel Xeon).", "rev-vdW-DF2 search for a saddle and its ends in our DFT code, with the learned potential PET-MAD choosing the steps, 2 runs (89 atoms): 941 to 1,737 s each on 16 vCPUs (AMD EPYC, Intel Xeon).", "rev-vdW-DF2 relaxation of a slab in our DFT code (84 atoms): 53 s on 16 vCPUs (Intel Xeon).", "rev-vdW-DF2 single point on a slab in our DFT code, with a search for lower electronic states, 3 runs (84 to 89 atoms): 25 to 516 s each on 16 vCPUs (AMD EPYC, Intel Xeon).", "r²SCAN+rVV10 single point on a slab in our DFT code, with a search for lower electronic states, 2 runs (84 to 89 atoms): 214 to 1,068 s each on 16 vCPUs (AMD EPYC, Intel Xeon).", "optB88-vdW single point on a slab in our DFT code, with a search for lower electronic states, 2 runs (84 to 89 atoms): 37 to 657 s each on 16 vCPUs (AMD EPYC, Intel Xeon).", "RPBE single point on a slab in our DFT code, with a search for lower electronic states, 2 runs (84 to 89 atoms): 58 to 180 s each on 16 vCPUs (AMD EPYC, Intel Xeon).", "searches for saddles and their ends with a learned potential, and not DFT (89 atoms): 35 s on one shared H100.", "rev-vdW-DF2 force constants of an adsorbate by finite differences in our DFT code (89 atoms): 358 s on 16 vCPUs (AMD EPYC)."]}